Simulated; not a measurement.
{"formula": "AgSbS2", "space_group": "P2_1/m", "property": "orbital make-up of the electronic states", "method": {"name": "r²SCAN+rVV10, with Löwdin's projections of the states", "program": "our DFT code", "known_error": "In our tests on 61 crystals, our DFT code and VASP agreed within 0.05 eV on a centre and 1 point on a share nine times in ten, but another choice of orbitals often changes a share by 10 to 60% of itself, and typically moves a centre by 0.1 eV, or by 0.3 for an early metal's d and 0.7 for a metal's p."}, "notes": ["Our DFT code projects the states on free atoms' orbitals, made orthogonal by Löwdin's method, and our own script averages over energy, so counts and shares are approximate.", "A shell's centre is the mean energy of the middle 80% of its filled states, over all its element's atoms, and its marks are the means around their 10% and 90% points. Its count includes its share of the bonds, so a formally empty shell has one too.", "Energies are from the valence-band top, and states are counted down to −12 eV, or −17 for Sb 5s, Sb 5p and S 3p. A shell may have gaps between its marks, so its centre is a mean and needn't be a level. Weight in a distant band can pull a mark far out, and the centre too.", "The shares of the highest filled and the lowest empty state are means over any states that are degenerate with them. Those within 0.3 eV can differ, since a flatter band nearby can outweigh that state.", "The rest of the states lies in shells that aren't named, such as most elements' outer s, or in no orbital, as between the atoms. Most metals' empty p shells aren't projected on, so their neighbours' counts and shares take in part of that weight.", "These states are calculated without spin–orbit coupling, which would split Sb 5p.", "The remaining notes are on the crystal's structure and ground state.", "r²SCAN+rVV10 puts Cu's and Ag's filled d levels too high, so such a compound's gap is typically 0.6 to 1.1 eV too narrow, and can close."], "caution": "The crystal's structure or ground state is in some doubt; see the notes after the results.", "structure": {"cell": {"a": 7.788, "b": 3.852, "c": 6.059, "beta": 82.1}, "sites": [["Ag", "2e", -0.0506, 0.25, 0.1906], ["Sb", "2e", 0.5925, 0.25, 0.7108], ["S", "2e", 0.1879, 0.25, 0.4067], ["S", "2e", 0.6611, 0.25, 0.0929]], "relaxed_in": "r²SCAN+rVV10", "starting_structure": "a calculated one from the Alexandria database"}, "values": {"filled_shells": {"Ag 4d": {"electrons_per_atom": 9.8, "centre_eV": -3.82, "lower_mark_eV": -5.0, "upper_mark_eV": -2.4}, "Sb 5s": {"electrons_per_atom": 1.8, "centre_eV": -8.61, "lower_mark_eV": -14.1, "upper_mark_eV": -1.6}, "Sb 5p": {"electrons_per_atom": 2.4, "centre_eV": null, "lower_mark_eV": null, "upper_mark_eV": -1.7}, "S 3p": {"electrons_per_atom": 4.7, "centre_eV": -3.15, "lower_mark_eV": -6.4, "upper_mark_eV": -0.9}}, "shares_within_0.3_eV_of_the_valence_band_top_percent": {"S 3p": 65, "Ag 4d": 16, "Sb 5s": 8, "Sb 5p": 5, "the rest": 7}, "shares_within_0.3_eV_of_the_conduction_band_bottom_percent": {"Sb 5p": 35, "S 3p": 33, "Sb 5s": 9, "Ag 4d": 2, "the rest": 20}, "shares_of_the_highest_filled_state_percent": {"S 3p": 66, "Ag 4d": 15, "Sb 5s": 10, "Sb 5p": 3, "the rest": 7}, "shares_of_the_lowest_empty_state_percent": {"Sb 5p": 43, "S 3p": 21, "Sb 5s": 9, "the rest": 28}}, "ground_state": {"method": "r²SCAN+rVV10", "program": "our DFT code", "energy_above_hull_meV_per_atom": 45, "magnetic_order": "none"}, "notes_on_the_results": {"notes": ["Part of Sb 5p lies far down, among the s bands, which pull its lower mark down to −12.8 eV, and can pull its centre too, which comes out at −4.91 eV, so neither is given as a value.", "The remaining notes are on the crystal's structure and ground state.", "The crystal's relaxation moved far from the starting structure.", "The crystal lies 45 meV per atom above another structure of this formula, a measured one (COD 9002733) in space group C2/c."]}, "run_times": {"this_property": ["Our DFT code, r²SCAN+rVV10 single point with density of states (8 atoms, 112 k-points, 945-point k-mesh for the density of states): 26 s on 16 vCPUs (Intel Xeon)."]}}